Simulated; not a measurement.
{"formula": "ReCl3", "space_group": "R-3m", "property": "shifts of the vibrations at Γ with pressure", "method": {"name": "harmonic modes at Γ, from force constants by displacements in r²SCAN+rVV10, in cells with 2% less and more volume, with the shape and atoms relaxed", "program": "The DFT code, with our own scripts for the modes and their slopes", "known_error": "In our tests on 14 insulators without moments, half of 62 measured slopes, all under 10 cm⁻¹ per GPa, were met within 0.4, and nine in ten within 1.1."}, "notes": ["A Grüneisen parameter is −d ln ν/d ln V, and a slope is that times the frequency over the bulk modulus, both at zero pressure and 0 K.", "Under 50 cm⁻¹ neither a Grüneisen parameter nor a slope counts as a value, since a small error in the forces can change them much.", "In our tests, two codes' Grüneisen parameters differed by up to 0.15 for lines above 170 cm⁻¹, and mostly by up to 0.4 for those from 90 to 150, and none under 90 was compared. For a line near 90 cm⁻¹ that pressure softens fast, they were −5.9 and −4.4.", "Polar modes are taken at their transverse frequencies.", "The values leave out spin–orbit coupling."], "caution": "The crystal's structure or ground state is in some doubt; see the notes after the results.", "values": {"highest_mode_slope_cm-1_per_GPa": 1.8, "highest_mode_gruneisen_parameter": 0.06, "least_gruneisen_parameter_of_modes_from_50_cm-1": -0.1, "modes": [{"frequency_cm-1": 26, "symmetry": "A1u", "allowed_in": "neither Raman nor infrared", "gruneisen_parameter": null, "slope_cm-1_per_GPa": null, "kinetic_energy_and_motion": "Cl 64%, Re 36%"}, {"frequency_cm-1": 61, "symmetry": "Eu", "allowed_in": "infrared", "gruneisen_parameter": 1.9, "slope_cm-1_per_GPa": 9.3, "kinetic_energy_and_motion": "Cl 68%, Re 32%"}, {"frequency_cm-1": 66, "symmetry": "Eg", "allowed_in": "Raman", "gruneisen_parameter": 1.2, "slope_cm-1_per_GPa": 6.5, "kinetic_energy_and_motion": "Re 55%, Cl 45%"}, {"frequency_cm-1": 75, "symmetry": "Eg", "allowed_in": "Raman", "gruneisen_parameter": -0.1, "slope_cm-1_per_GPa": -0.7, "kinetic_energy_and_motion": "Cl 69%, Re 31%"}, {"frequency_cm-1": 77, "symmetry": "A1g", "allowed_in": "Raman", "gruneisen_parameter": 0.4, "slope_cm-1_per_GPa": 2.7, "kinetic_energy_and_motion": "Re 65%, Cl 35%"}, {"frequency_cm-1": 84, "symmetry": "A2g", "allowed_in": "neither Raman nor infrared", "gruneisen_parameter": 1.9, "slope_cm-1_per_GPa": 13.3, "kinetic_energy_and_motion": "Cl 56%, Re 44%"}, {"frequency_cm-1": 125, "symmetry": "A2g", "allowed_in": "neither Raman nor infrared", "gruneisen_parameter": 0.5, "slope_cm-1_per_GPa": 4.9, "kinetic_energy_and_motion": "Cl 97%"}, {"frequency_cm-1": 130, "symmetry": "Eu", "allowed_in": "infrared", "gruneisen_parameter": 0.5, "slope_cm-1_per_GPa": 5.0, "kinetic_energy_and_motion": "Cl 82%, Re 18%"}, {"frequency_cm-1": 136, "symmetry": "Eg", "allowed_in": "Raman", "gruneisen_parameter": 0.1, "slope_cm-1_per_GPa": 1.6, "kinetic_energy_and_motion": "Cl 81%, Re 19%"}, {"frequency_cm-1": 138, "symmetry": "A1u", "allowed_in": "neither Raman nor infrared", "gruneisen_parameter": 0.4, "slope_cm-1_per_GPa": 4.5, "kinetic_energy_and_motion": "Cl 99%"}, {"frequency_cm-1": 144, "symmetry": "Eg", "allowed_in": "Raman", "gruneisen_parameter": 0.4, "slope_cm-1_per_GPa": 4.4, "kinetic_energy_and_motion": "Cl 95%"}, {"frequency_cm-1": 151, "symmetry": "Eu", "allowed_in": "infrared", "gruneisen_parameter": 0.3, "slope_cm-1_per_GPa": 3.6, "kinetic_energy_and_motion": "Cl 88%"}, {"frequency_cm-1": 159, "symmetry": "A2g", "allowed_in": "neither Raman nor infrared", "gruneisen_parameter": 0.1, "slope_cm-1_per_GPa": 2.0, "kinetic_energy_and_motion": "Cl 84%, Re 16%"}, {"frequency_cm-1": 160, "symmetry": "A1g", "allowed_in": "Raman", "gruneisen_parameter": 0.2, "slope_cm-1_per_GPa": 2.5, "kinetic_energy_and_motion": "Cl 98%"}, {"frequency_cm-1": 166, "symmetry": "Eg", "allowed_in": "Raman", "gruneisen_parameter": 0.0, "slope_cm-1_per_GPa": -0.6, "kinetic_energy_and_motion": "Cl 51%, Re 49%"}, {"frequency_cm-1": 167, "symmetry": "Eu", "allowed_in": "infrared", "gruneisen_parameter": -0.1, "slope_cm-1_per_GPa": -0.7, "kinetic_energy_and_motion": "Cl 94%"}, {"frequency_cm-1": 170, "symmetry": "A2u", "allowed_in": "infrared", "gruneisen_parameter": 0.18, "slope_cm-1_per_GPa": 2.5, "kinetic_energy_and_motion": "Cl 99%"}, {"frequency_cm-1": 174, "symmetry": "A1u", "allowed_in": "neither Raman nor infrared", "gruneisen_parameter": 0.34, "slope_cm-1_per_GPa": 4.9, "kinetic_energy_and_motion": "Cl 67%, Re 33%"}, {"frequency_cm-1": 177, "symmetry": "A2u", "allowed_in": "infrared", "gruneisen_parameter": 0.07, "slope_cm-1_per_GPa": 1.0, "kinetic_energy_and_motion": "Cl 92%"}, {"frequency_cm-1": 178, "symmetry": "A1g", "allowed_in": "Raman", "gruneisen_parameter": 0.0, "slope_cm-1_per_GPa": 0.1, "kinetic_energy_and_motion": "Cl 86%"}, {"frequency_cm-1": 181, "symmetry": "Eu", "allowed_in": "infrared", "gruneisen_parameter": 0.22, "slope_cm-1_per_GPa": 3.3, "kinetic_energy_and_motion": "Cl 80%, Re 20%"}, {"frequency_cm-1": 182, "symmetry": "Eg", "allowed_in": "Raman", "gruneisen_parameter": 0.54, "slope_cm-1_per_GPa": 8.1, "kinetic_energy_and_motion": "Cl 96%"}, {"frequency_cm-1": 197, "symmetry": "Eu", "allowed_in": "infrared", "gruneisen_parameter": 0.21, "slope_cm-1_per_GPa": 3.5, "kinetic_energy_and_motion": "Cl 83%, Re 17%"}, {"frequency_cm-1": 208, "symmetry": "Eg", "allowed_in": "Raman", "gruneisen_parameter": 0.2, "slope_cm-1_per_GPa": 3.5, "kinetic_energy_and_motion": "Re 52%, Cl 48%"}, {"frequency_cm-1": 218, "symmetry": "Eu", "allowed_in": "infrared", "gruneisen_parameter": 0.18, "slope_cm-1_per_GPa": 3.3, "kinetic_energy_and_motion": "Cl 63%, Re 37%"}, {"frequency_cm-1": 224, "symmetry": "A2u", "allowed_in": "infrared", "gruneisen_parameter": 0.17, "slope_cm-1_per_GPa": 3.2, "kinetic_energy_and_motion": "Cl 92%; stretches Re–Cl"}, {"frequency_cm-1": 226, "symmetry": "A2g", "allowed_in": "neither Raman nor infrared", "gruneisen_parameter": 0.26, "slope_cm-1_per_GPa": 4.8, "kinetic_energy_and_motion": "Cl 62%, Re 38%; stretches Re–Cl"}, {"frequency_cm-1": 228, "symmetry": "A1u", "allowed_in": "neither Raman nor infrared", "gruneisen_parameter": 0.28, "slope_cm-1_per_GPa": 5.3, "kinetic_energy_and_motion": "Cl 71%, Re 29%; stretches Re–Cl"}, {"frequency_cm-1": 235, "symmetry": "Eg", "allowed_in": "Raman", "gruneisen_parameter": 0.21, "slope_cm-1_per_GPa": 4.0, "kinetic_energy_and_motion": "Cl 69%, Re 31%"}, {"frequency_cm-1": 237, "symmetry": "Eu", "allowed_in": "infrared", "gruneisen_parameter": 0.19, "slope_cm-1_per_GPa": 3.6, "kinetic_energy_and_motion": "Cl 57%, Re 43%"}, {"frequency_cm-1": 238, "symmetry": "Eg", "allowed_in": "Raman", "gruneisen_parameter": 0.01, "slope_cm-1_per_GPa": 0.1, "kinetic_energy_and_motion": "Cl 90%; stretches Re–Cl"}, {"frequency_cm-1": 261, "symmetry": "A1g", "allowed_in": "Raman", "gruneisen_parameter": 0.1, "slope_cm-1_per_GPa": 2.2, "kinetic_energy_and_motion": "Cl 100%; stretches Re–Cl"}, {"frequency_cm-1": 278, "symmetry": "A1g", "allowed_in": "Raman", "gruneisen_parameter": 0.07, "slope_cm-1_per_GPa": 1.7, "kinetic_energy_and_motion": "Re 91%"}, {"frequency_cm-1": 288, "symmetry": "A2u", "allowed_in": "infrared", "gruneisen_parameter": 0.08, "slope_cm-1_per_GPa": 2.0, "kinetic_energy_and_motion": "Re 88%"}, {"frequency_cm-1": 313, "symmetry": "A2u", "allowed_in": "infrared", "gruneisen_parameter": 0.26, "slope_cm-1_per_GPa": 6.7, "kinetic_energy_and_motion": "Cl 85%, Re 15%; stretches Re–Cl"}, {"frequency_cm-1": 315, "symmetry": "Eu", "allowed_in": "infrared", "gruneisen_parameter": 0.37, "slope_cm-1_per_GPa": 9.7, "kinetic_energy_and_motion": "Cl 86%; stretches Re–Cl"}, {"frequency_cm-1": 325, "symmetry": "Eg", "allowed_in": "Raman", "gruneisen_parameter": 0.21, "slope_cm-1_per_GPa": 5.7, "kinetic_energy_and_motion": "Cl 91%; stretches Re–Cl"}, {"frequency_cm-1": 326, "symmetry": "A1g", "allowed_in": "Raman", "gruneisen_parameter": 0.2, "slope_cm-1_per_GPa": 5.3, "kinetic_energy_and_motion": "Cl 89%; stretches Re–Cl"}, {"frequency_cm-1": 351, "symmetry": "A2u", "allowed_in": "infrared", "gruneisen_parameter": 0.31, "slope_cm-1_per_GPa": 9.0, "kinetic_energy_and_motion": "Cl 98%; stretches Re–Cl"}, {"frequency_cm-1": 351, "symmetry": "A1g", "allowed_in": "Raman", "gruneisen_parameter": 0.25, "slope_cm-1_per_GPa": 7.2, "kinetic_energy_and_motion": "Cl 96%; stretches Re–Cl"}, {"frequency_cm-1": 356, "symmetry": "Eg", "allowed_in": "Raman", "gruneisen_parameter": 0.24, "slope_cm-1_per_GPa": 7.2, "kinetic_energy_and_motion": "Cl 81%, Re 19%; stretches Re–Cl"}, {"frequency_cm-1": 360, "symmetry": "Eu", "allowed_in": "infrared", "gruneisen_parameter": 0.29, "slope_cm-1_per_GPa": 8.7, "kinetic_energy_and_motion": "Cl 80%, Re 20%; stretches Re–Cl"}, {"frequency_cm-1": 375, "symmetry": "Eg", "allowed_in": "Raman", "gruneisen_parameter": 0.1, "slope_cm-1_per_GPa": 3.0, "kinetic_energy_and_motion": "Cl 84%, Re 16%; stretches Re–Cl"}, {"frequency_cm-1": 379, "symmetry": "Eu", "allowed_in": "infrared", "gruneisen_parameter": 0.03, "slope_cm-1_per_GPa": 1.0, "kinetic_energy_and_motion": "Cl 84%, Re 16%; stretches Re–Cl"}, {"frequency_cm-1": 387, "symmetry": "A1g", "allowed_in": "Raman", "gruneisen_parameter": 0.03, "slope_cm-1_per_GPa": 1.0, "kinetic_energy_and_motion": "Cl 86%; stretches Re–Cl"}, {"frequency_cm-1": 388, "symmetry": "A2u", "allowed_in": "infrared", "gruneisen_parameter": 0.06, "slope_cm-1_per_GPa": 1.8, "kinetic_energy_and_motion": "Cl 87%; stretches Re–Cl"}], "bulk_modulus_GPa": 12, "percent_change_of_axes_for_1_percent_of_volume": {"a": 0.03, "c": 0.94}}, "structure": {"cell": {"a": 10.215, "c": 20.3}, "sites": [["Re", "18h", 0.0787, 0.9213, 0.2742], ["Cl", "18h", 0.1059, 0.8941, 0.1657], ["Cl", "18h", 0.1059, 0.8941, 0.3887], ["Cl", "18h", 0.1569, 0.8431, 0.7235]], "relaxed_in": "r²SCAN+rVV10", "starting_structure": "a measured one from the Crystallography Open Database"}, "ground_state": {"method": "r²SCAN+rVV10", "program": "dft", "energy_above_hull_meV_per_atom": 0, "magnetic_order": "none"}, "notes_on_the_results": {"notes": ["A separate calculation of its harmonic spectrum, by frozen waves, found no imaginary mode at its own wavevectors.", "The remaining notes are on the crystal's structure and ground state.", "At its size, the gap in r²SCAN+rVV10 is typically 20 to 40% too narrow, by our tests, and can be under half the real one."]}, "run_times": {"this_property": ["r²SCAN+rVV10 relaxation in a fixed cell, 7 runs (24 atoms, 80 k-points): from 11 s (1 step) to 28 s (5 steps) on 16 vCPUs (AMD EPYC), summing to 2.1 min.", "r²SCAN+rVV10 finite-difference Γ-point phonons with their ground state, 4 runs (24 atoms): from 5.1 min (50 k-points) to 16 min (175 k-points) on 16 vCPUs (Intel Xeon), summing to 44 min.", "Together these used 12 vCPU-hours."]}}